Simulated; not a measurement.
{"formula": "Na3Ce3PaS8", "space_group": "R-3m", "property": "magnetic ground state among collinear orders", "method": {"name": "r²SCAN+rVV10", "program": "dft", "known_error": "On compounds of Ce, Yb and the actinides in our tests, it told rightly whether a magnet has a net moment or is an antiferromagnet in 29 of 41, and gave moments to 30 of 43 that have no magnetic order. Its competing phases and elements may have used any of our builds. Put on one zero, their energies agreed within 0.13 meV per atom in nine of ten, but about one magnetic run in fifty ended in another state."}, "notes": ["The moments are spins alone, and a site's is that within a sphere whose radius is about 0.4 of its atom's shortest bond.", "The values with spin–orbit coupling rest on a further run, with no atom moved and the spins started along c. All the others leave it out. A small change in Ce's spin doesn't show that the coupling matters little.", "Few compounds of Pa have been made, so a missing competing phase is likelier than usual.", "r²SCAN leaves the 4f electron of trivalent Ce at the Fermi level, which can make an insulator a metal. A partly filled 4f shell has several states in r²SCAN, and a calculation can end in one that is up to 0.1 eV per atom above the lowest.", "A partly filled 5f shell has several states in r²SCAN, and a calculation can end in one that is up to 0.1 eV per atom above the lowest, with another gap and another ranking of the magnetic orders.", "The moments on protactinium are the spins alone, without the orbital moment, which opposes the spin and is usually as large or larger. The real moments on protactinium, and their order, may be quite different, or they may vanish.", "r²SCAN puts the filled 5f levels of protactinium too high and the empty ones too low, so the real gap may be much wider than r²SCAN's.", "With spin–orbit coupling a gap in r²SCAN+rVV10 is usually too narrow, so it needn't be nearer the real one than the gap without.", "The moment on Ce is the spin alone, without the orbital moment, which opposes the spin and is usually larger."], "caution": "Some of these results are doubtful; see the notes after them.", "values": {"magnetic_order": "ferromagnetic", "kind_of_order_is_decided_in_this_method": false, "net_moment_μB_per_formula_unit": 4.0, "magnetisation_T": 0.12, "site_moments_μB": {"Ce": 1.0, "Pa": 0.86}, "with_spin_orbit": {"sizes_of_spin_moments_μB": {"Ce": 0.99, "Pa": 0.77}, "net_spin_moment_μB_per_formula_unit": 3.9}, "without_it_on_the_same_k_points": {"sizes_of_spin_moments_μB": {"Ce": 1.0, "Pa": 0.86}, "net_spin_moment_μB_per_formula_unit": 4.0}, "list_of_orders": [{"order": "spins opposed in 2/3 of the Ce–Ce pairs at 4.15 Å, 2/3 at 6.93 Å, 2/3 at 7.19 Å and 1/3 of the Ce–Pa pairs at 4.15 Å", "energy_meV_per_magnetic_atom": -88}, {"order": "spins opposed in 2/3 of the Ce–Ce pairs at 4.15 Å, 2/3 at 6.93 Å, 2/3 at 7.19 Å and 2/3 of the Ce–Pa pairs at 4.15 Å", "energy_meV_per_magnetic_atom": -87}, {"order": "spins opposed in 2/3 of the Ce–Ce pairs at 4.15 Å, 2/3 at 6.93 Å, 1/3 at 7.19 Å and 2/3 of the Ce–Pa pairs at 4.15 Å", "energy_meV_per_magnetic_atom": -72}, {"order": "parallel spins", "energy_meV_per_magnetic_atom": 0}, {"order": "Ce opposed to Pa (spins opposed in none of the Ce–Ce pairs at 4.15 Å, none at 6.93 Å, none at 7.19 Å and all of the Ce–Pa pairs at 4.15 Å)", "energy_meV_per_magnetic_atom": 4.5}]}, "structure": {"cell": {"a": 8.306, "c": 19.519}, "sites": [["Na", "9d", 0.5, 0, 0.5], ["Ce", "9e", 0.5, 0, 0], ["Pa", "3a", 0, 0, 0], ["S", "6c", 0, 0, 0.2544], ["S", "18h", 0.1596, 0.8404, 0.0763]], "relaxed_in": "r²SCAN+rVV10", "starting_structure": "a calculated one from the Alexandria database"}, "ground_state": {"method": "r²SCAN+rVV10", "program": "dft", "energy_above_hull_meV_per_atom": 41}, "notes_on_the_results": {"notes": ["By their coarse meshes of k-points, the list's energies can be several meV off.", "The magnetic order is undecided, since the runs disagree on how the lowest states rank. One of them has opposed spins and no net moment, and the values are for another.", "This is the lowest state found from eight collinear starts. The list's distances and energies, per Ce or Pa atom, are from rougher runs with fewer k-points, on the structure relaxed from parallel spins. With the two compared states relaxed and with the full k-points, the lowest of them no longer lies lower. The list leaves out further states, from −0.3 up.", "The rougher runs and the final ones disagree by far more than their k-points explain, so they probably reached different fillings of the orbitals. So the differences from parallel spins in the list aren't couplings of the spins, and the order is in doubt."]}}